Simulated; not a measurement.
{"formula": "LaNi2SnGe", "space_group": "P4/nmm", "property": "relaxed structure and formation energy", "method": {"name": "r²SCAN", "program": "dft", "known_error": "On alloys and other crystals with few anions or none in our tests, it missed measured formation enthalpies by 0.05 eV per atom and volumes by 1.5% on average. Its competing phases and elements may have used any of our builds. Put on one zero, their energies agreed within 0.13 meV per atom in nine of ten, but about one magnetic run in fifty ended in another state."}, "notes": ["A learned potential took the relaxation's first steps, and DFT finished it. No distortion of lower symmetry was looked for, except any that an order of spins or orbitals brings, so the crystal may be unstable against one.", "The values with spin–orbit coupling rest on a further run, with no atom moved. All the others leave it out.", "The hull is built from a list of measured and predicted phases of these elements, in the same method. Most of those were relaxed by a learned potential and then loosely by DFT, which in a few left the potential's cell as it was.", "In our tests the cohesive energies of 22 transition metals missed by 0.4 eV per atom on average, and a compound carries its elements' errors in proportion.", "The states at the Fermi level are averaged over about 0.1 eV.", "A label such as Ni1 counts that element's sites, in the structure's order.", "Our list of phases has no other structure of this formula, so none was compared.", "r²SCAN puts grey tin, the reference for Sn, about 0.1 eV per atom too far below white tin, the metal (against the real difference in Mehl et al., arXiv:2010.07168). So a metal's formation energy can be about 0.1 eV too high for each Sn atom, as our fit to measured intermetallics also finds, with a wide scatter. That changes its energy above the hull only where elemental Sn is a competing phase."], "values": {"formation_energy_eV_per_atom": -0.642, "energy_above_hull_meV_per_atom": 0, "cohesive_energy_eV_per_atom": 4.72, "band_gap_eV": 0.0, "states_at_fermi_level_per_eV_per_atom": 0.62, "unenhanced_sommerfeld_coefficient_mJ_per_K2_per_mol_of_atoms": 1.46, "density_g_per_cm3": 8.01, "volume_Å3_per_atom": 18.56, "magnetic_order": "none", "formation_energy_with_spin_orbit_eV_per_atom": -0.642, "band_gap_with_spin_orbit_eV": 0.0, "states_at_fermi_level_with_spin_orbit_per_eV_per_atom": 0.62, "dimensions_of_bonding": 3, "is_polar": false, "nearest_neighbours_Å": {"Ni–Ge": 2.39, "Ni–Sn": 2.61, "La–Ni": 3.15}, "neighbours": {"La": "8 Ni (4 at 3.15 and 4 at 3.28 Å), 5 Ge (4 at 3.25 and 1 at 3.47 Å) and 4 Sn at 3.47 Å", "Ni1": "4 Ge at 2.44 Å, 4 Ni at 3.04 Å and 4 La at 3.15 Å", "Ni2": "1 Ge at 2.39 Å, 4 Sn at 2.61 Å and 4 La at 3.28 Å", "Sn": "4 Ni at 2.61 Å, 4 Sn at 3.04 Å and 4 La at 3.47 Å [distorted cuboctahedron]", "Ge": "5 Ni (1 at 2.39 and 4 at 2.44 Å) and 4 La at 3.25 Å [1 more La at 3.47 Å]"}, "shortest_distances_of_other_pairs_Å": {"Ge–Ge": 3.83}, "lowest_mixture_of_other_formulas": [{"formula": "LaNi2Ge2", "space_group": "I4/mmm", "share_of_atoms": 0.5, "formation_energy_eV_per_atom": -0.701, "structure_is_from": "the Materials Project"}, {"formula": "LaNi2Sn2", "space_group": "P2_1/m", "share_of_atoms": 0.5, "formation_energy_eV_per_atom": -0.578, "structure_is_from": "OQMD"}], "energy_above_that_mixture_meV_per_atom": -2}, "structure": {"origin_choice": 2, "cell": {"a": 4.297, "c": 10.053}, "sites": [["La", "2c", 0.25, 0.25, 0.2291], ["Ni", "2a", 0.75, 0.25, 0], ["Ni", "2c", 0.25, 0.25, 0.6469], ["Sn", "2b", 0.75, 0.25, 0.5], ["Ge", "2c", 0.25, 0.25, 0.8844]], "relaxed_in": "r²SCAN", "before_relaxation": {"source": "a calculated one from the Open Quantum Materials Database", "space_group": "P4/nmm", "origin_choice": 2, "cell": {"a": 4.322, "c": 10.125}, "sites": [["La", "2c", 0.25, 0.25, 0.2295], ["Ni", "2a", 0.75, 0.25, 0], ["Ni", "2c", 0.25, 0.25, 0.6474], ["Sn", "2b", 0.75, 0.25, 0.5], ["Ge", "2c", 0.25, 0.25, 0.8833]]}}, "notes_on_the_results": {"notes": ["The formation energy is relative to double hcp La, ferromagnetic fcc Ni, grey Sn and diamond Ge.", "The relaxed crystal is itself among the listed phases, one from OQMD.", "No lower state came from starting with parallel or opposed spins. The first, coarse run had moments, which died in the relaxation."]}, "run_times": {"relaxation_and_ground_state": ["The learned potential PET-OMat, first guess at the structure, which DFT may not use (10 atoms): 10 s on 4 vCPUs (AMD EPYC).", "r²SCAN single point, 9 runs (10 atoms): from 10 s (192 k-points, light settings) to 25 s (192 k-points, spin-polarised, light settings) on 4 vCPUs (AMD EPYC), summing to 2.3 min.", "r²SCAN single point, 3 runs (20 atoms, spin-polarised, light settings): from 19 s (98 k-points) to 33 s (96 k-points) on 16 vCPUs (AMD EPYC), summing to 76 s.", "r²SCAN relaxation, 2 runs (10 atoms, 196 k-points, spin-polarised, 5 steps): 10 to 18 s each on 16 vCPUs (AMD EPYC).", "r²SCAN single point with band energies (10 atoms, 256 k-points, bands at 126 k-points): 13 s on 16 vCPUs (AMD EPYC).", "r²SCAN single point with density of states (10 atoms, 147 k-points, 1,176-point k-mesh for the density of states): 20 s on 4 vCPUs (AMD EPYC).", "r²SCAN+SOC single point with density of states (10 atoms, 147 k-points, 1,176-point k-mesh for the density of states): 24 s on 16 vCPUs (AMD EPYC).", "Together these used 49 vCPU-minutes."]}}